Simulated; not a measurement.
{"formula": "SrSi7N10", "space_group": "Pc", "property": "point defect", "of": {"defect": "Si on N's site", "site": ["N", "2a", 0.2037, 0.156, 0.3335]}, "method": {"name": "r²SCAN supercell at one k-point, searched from several starting structures in PBEsol, relaxed in VASP, given its energies by single points in our DFT code, corrected for its size, and set against HSE06's band edges", "program": "VASP 6.6.1 for the supercells' structures, with our DFT code for their energies, our DFT code for the band edges and the permittivity, and pydefect 0.10.1 for the correction", "known_error": "This sort of defect wasn't checked systematically, but donors' levels deeper than 0.1 eV were 0.4 eV from measured ones on average, and anion vacancies' 0.6 eV; formation energies were 0.5 eV off for Schottky and Frenkel pairs, nearly all in halides, and a like calculation of neutral oxygen vacancies was 0.8 eV off. All those tests but the oxygen vacancies' had VASP's energies for the supercells, and not our DFT code's. The cells weren't relaxed again in our DFT code, which would usually change the energies only slightly. A capture's relaxation and emission peak are more sensitive to that."}, "notes": ["The remaining notes are on the crystal's structure and ground state.", "The gap in r²SCAN is typically 20 to 30% too narrow, by our tests."], "caution": "Some of these results are doubtful; see the notes after them.", "structure": {"cell": {"a": 6.835, "b": 6.729, "c": 9.61, "beta": 106.11}, "sites": [["Sr", "2a", 0.005, 0.0507, 0.0054], ["Si", "2a", 0.1015, 0.3761, 0.3556], ["Si", "2a", 0.2852, 0.3654, 0.6721], ["Si", "2a", 0.4121, 0.0258, 0.3372], ["Si", "2a", 0.467, 0.3708, 0.9773], ["Si", "2a", 0.5972, 0.0267, 0.649], ["Si", "2a", 0.6548, 0.3805, 0.2811], ["Si", "2a", 0.8419, 0.395, 0.5913], ["N", "2a", 0.0635, 0.3821, 0.532], ["N", "2a", 0.2037, 0.156, 0.3335], ["N", "2a", 0.2471, 0.416, 0.8405], ["N", "2a", 0.3827, 0.1317, 0.6879], ["N", "2a", 0.4524, 0.4619, 0.1411], ["N", "2a", 0.5043, 0.1175, 0.9931], ["N", "2a", 0.6319, 0.1298, 0.3006], ["N", "2a", 0.6644, 0.4986, 0.4406], ["N", "2a", 0.7952, 0.1659, 0.6437], ["N", "2a", 0.872, 0.422, 0.2263]], "relaxed_in": "r²SCAN", "starting_structure": "a calculated one from the Materials Project"}, "values": {"host_band_gap_eV": 5.32, "stable_charges": [3, 2, 1, 0, -1], "further_charges_may_be_stable": true, "transition_levels": [{"charges": "+3/+2", "above_valence_band_eV": null, "below_conduction_band_eV": null}, {"charges": "+2/+1", "above_valence_band_eV": 1.22, "below_conduction_band_eV": 4.11}, {"charges": "+1/0", "above_valence_band_eV": null, "below_conduction_band_eV": null}, {"charges": "0/-1", "above_valence_band_eV": 3.06, "below_conduction_band_eV": 2.26}], "formation_energy_with_fermi_level_at_valence_band_top_eV": {"+3": null, "+2": -0.21, "+1": null, "0": 3.24, "-1": 6.3}, "formation_energy_with_fermi_level_in_mid_gap_eV": null, "growth_for_these_energies": {"favours_the_defect": "most", "chemical_potentials_from_elements_at_0_K_eV": {"Si": -0.12, "N": -2.15}, "in_equilibrium_with": ["the phases into which the crystal would decompose, in its place", "solid Si₃N₄ from the Materials Project", "solid Sr₂Si₅N₈ from the Materials Project", "solid SrSi₆N₈ from the Materials Project"]}, "opposite_growth": {"chemical_potentials_from_elements_at_0_K_eV": {"Si": -1.62, "N": -1.03}, "in_equilibrium_with": ["the phases into which the crystal would decompose, in its place", "N₂ gas at 1000 K and 1 bar", "solid Si₃N₄ from the Materials Project"], "adds_to_formation_energy_eV": 2.62}, "unpaired_electrons": {"+3": null, "+2": 1, "+1": null, "0": 1, "-1": 0}, "capture_of_a_carrier": {"charge_before": -1, "captures": "hole", "zero_phonon_line_eV": 3.06, "relaxation_energy_eV": 0.7, "mean_phonon_energy_meV": 74, "huang_rhys_factor": null, "classical_barrier_to_nonradiative_capture_eV": 2.0, "emission_peak_if_radiative_eV": 2.36, "emission_width_at_300_K_eV": 0.57}}, "ground_state": {"method": "r²SCAN", "program": "our DFT code", "energy_above_hull_meV_per_atom": 16, "magnetic_order": "none"}, "notes_on_the_results": {"notes": ["Charges from +3 to −1 were calculated, in a supercell of 72 atoms whose images lie 9.6 Å apart. There, at one mean-value k-point, away from Γ, VASP relaxed 18 defect structures with PBEsol, and then, with r²SCAN, the best at each charge that the defect held. A relaxation stops, often at its first step in the second functional, once it is predicted to gain under 4 meV more in the first or 8 meV in the second, and that gain is counted. One that runs out of steps may have up to 50 meV left. The size correction (after Kumagai and Oba) uses a static permittivity of 9 to 25 by axis. Of three sites it is on the one that is lowest at a charge of −1, by 1.10 and 2.13 eV in PBEsol. Its other charges were started only there, and on another site its levels may differ. Of the ten sites that N has, only three were calculated.", "Aligned by the mean electrostatic potential, HSE06's valence-band top lies 0.64 eV below r²SCAN's, and its conduction-band bottom 0.11 eV above r²SCAN's, whose gap is 4.57 eV with the supercell's settings. Unless it is said below, a deep level stays put while those edges move, so its depth changes by that edge's shift.", "The formation energies and levels are from single points in our DFT code with r²SCAN, at the same k-point, on the structures that VASP relaxed: the perfect cell's and the defect's at charges of +3, +2, +1, 0 and −1. The elements' energies are our DFT code's too, as the chemical potentials are. The structures, the spins, the orbitals that decide which states count and the relaxation that follows a capture are VASP's. So are r²SCAN's own gap and band edges above, and the energy by which the perfect crystal traps a carrier, which therefore compares only roughly with the energies here.", "At a charge of −1, it has 2 Si at 2.18 Å and 2 Sr at 3.04 to 3.10 Å, where N had 2 Si at 1.67 Å and 2 Sr at 2.78 to 3.15 Å, and lies 0.7 Å off the site. At a charge of 0, with one unpaired electron and 58% of the atoms' spin on one Si, it has 2 Si at 2.21 Å and 1 Sr at 3.06 Å, where N had 2 Si at 1.67 Å and 1 Sr at 2.78 Å, and lies 0.6 Å off the site. At a charge of +1, it has 1 N at 2.10 Å and 2 Si at 2.24 to 2.27 Å, where N had 2 Si at 1.67 Å, and lies 1.1 Å off the site, and one Sr atom has moved 1.1 Å away from the defect's site. At a charge of +2, with one unpaired electron and 54% of the atoms' spin on one Si, it has 1 N at 1.91 Å and 2 Si at 2.24 to 2.29 Å, where N had 2 Si at 1.67 Å, and lies 1.1 Å off the site, and one Sr atom has moved 1.0 Å away from the defect's site. At a charge of +3, it has 2 N at 1.82 to 1.96 Å, where N had 2 Si at 1.67 Å (of which 2 Si are now 2.39 to 3.12 Å away), and lies 2.0 Å off the site, and one Sr atom has moved 1.3 Å off its site.", "These energies put the crystal 16 meV per atom above its competing phases of other formulas, which is within the functional's error, so it is taken as level with them, which narrows the chemical potentials' range or fixes them.", "At a charge of −1 the defect can capture a hole from the valence-band top, which frees 3.06 eV. The atoms then move, by 3.2 amu^½ Å in mass-weighted distance, and give 0.70 eV to phonons, so the emission peaks at 2.36 eV. Of that relaxation, 0.38 eV is the correction for the cell's size, mostly for the ions' polarisation beyond it. The motion and its forces are only those within the cell. By the forces that set off that motion, the phonons' mean energy is 74 meV, and so the Huang–Rhys factor is 9.5. That makes the band 0.53 eV wide at half its height in the cold, and 0.57 eV at 300 K. The two states' parabolas cross 2.0 eV up, which is the classical barrier to capture without light. Any error in HSE06's gap passes into these energies. Stiff modes rule the phonons' mean energy, and far softer ones the atoms' motion, so that Huang–Rhys factor can't be trusted. The hole is taken from its band's edge, though by this method it first traps itself in this crystal, by 0.60 eV, which would lower the zero-phonon line by as much. In our tests in GaN, this method's emission peaks were 0.15 to 0.9 eV too low.", "A separate search, for the crystal's doping limits, found this defect lower, with a formation energy at the valence-band top of 11.46 eV at a charge of −2 and 16.33 eV at −3 (for a charged state, that is VASP's energy plus the two codes' difference in this study), though perhaps on another site. So a stable charge or a level may be missing or wrong here.", "N₂ is taken as no richer than at 1000 K and 1 bar, and all else is at 0 K. With the Fermi level near enough to the valence-band top its energy is below zero, so it would form until it had pushed the Fermi level back.", "The size correction reaches 1.7 eV, so the energy at a charge of +3 is less sure. The charge +2 came out stable by no more than this method's error, so it may not be stable at all. At a charge of +3 it has moved so far that it is really an interstitial beside a vacancy. Only the nearest neighbours are listed, so longer bonds may be left out. HSE06 often makes so wide a gap too narrow, by a few tenths of an eV or, in the widest, by over 2 eV, so levels may lie further from one edge or both than is given, and one just inside the true gap may be missed. The edges' error also passes into the formation energies of charged states, and of those with a shallow or localised carrier.", "With two or more holes, this defect may have a lower structure than the search found, since the atoms around it can then bond or move in more ways than were tried. So the values that this is likeliest to change aren't given, and the others are for the structures that were found."]}, "run_times": {"this_property": ["Our DFT code, r²SCAN single point (36 atoms, 24 k-points): 22 s on 4 vCPUs (AMD EPYC).", "Our DFT code, HSE06 single point with band energies (36 atoms, 12 k-points, bands at 1 k-point): 1.8 min on 16 vCPUs (AMD EPYC).", "Our DFT code, r²SCAN single point with band energies (36 atoms, 48 k-points, bands at 4 k-points): 13 s on 16 vCPUs (AMD EPYC).", "Our DFT code, r²SCAN DFPT Γ-point phonons, permittivity and Born charges with their ground state (36 atoms, 24 k-points, further k-points of its own for the field's response): 1.7 min on 16 vCPUs (AMD EPYC).", "pydefect, finite-size charge corrections, 20 runs: 2 to 3 s each on 4 vCPUs (AMD EPYC), summing to 54 s.", "Our DFT code, r²SCAN single point, 6 runs (72 atoms, 1 k-point): from 17 s (charged cell) to 37 s (spin-polarised) on 4 vCPUs (Intel Xeon), summing to 2.5 min.", "Its runs, timed or not, include those on the perfect crystal, and any on an element, but not those behind its hull of competing phases."]}}